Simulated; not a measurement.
{"formula": "CaAs2O6", "space_group": "P-31m", "property": "quasiparticle band gap", "method": {"name": "G₀W₀ from r²SCAN, without phonons or spin–orbit coupling, but for the values that name the coupling", "program": "dft", "known_error": "In our tests on 25 oxides such as SnO₂, CaO and LaAlO₃, G₀W₀ from r²SCAN missed 12 measured band gaps by 0.4 eV on average, either way, and lay 0.3 above 13 edges of absorption."}, "notes": ["For the gap with spin–orbit coupling, each band edge is moved as the coupling moves it in r²SCAN.", "Excitons absorb light below this gap: by some tens of meV in a covalent semiconductor, by up to several tenths of an eV in an oxide, and by 1 to 4 eV where molecular ions or separate groups, such as NO₂⁻ or VO₄³⁻, hold them.", "The DFT code gives the quasiparticle levels, and our own scripts extrapolate them in plane waves and k-points and interpolate them onto a denser mesh of k-points.", "Coordinates of k are in the reciprocal axes of the conventional cell."], "caution": "Some of these results are doubtful; see the notes after them.", "structure": {"cell": {"a": 4.841, "c": 5.098}, "sites": [["Ca", "1a", 0, 0, 0], ["As", "2d", "1/3", "2/3", 0.5], ["O", "6k", 0.3769, 0, 0.2981]], "relaxed_in": "r²SCAN", "starting_structure": "a calculated one from the Materials Project"}, "values": {"band_gap_eV": 6.66, "gap_type": "indirect", "valence_top_at": "M", "conduction_bottom_at": "Γ", "least_direct_gap_eV": 6.98, "least_direct_gap_at": "near k = (0.06, 0, 0)", "numerical_error_eV": 0.06, "quasiparticle_weight_at_valence_top": 0.79, "quasiparticle_weight_at_conduction_bottom": 0.84, "gap_between_the_same_states_in_r²SCAN_eV": 4.5, "gap_between_the_same_states_with_bare_exchange_eV": 14.5, "band_gap_with_spin_orbit_eV": 6.66, "least_direct_gap_with_spin_orbit_eV": 6.98}, "ground_state": {"method": "r²SCAN", "program": "dft", "energy_above_hull_meV_per_atom": 0, "band_gap_eV": 4.49, "magnetic_order": "none"}, "notes_on_the_results": {"notes": ["In r²SCAN the valence-band top is at a point near k = (0.2, 0.17, 0.01), where G₀W₀'s band is too near its own top to tell which is higher.", "On 64 k-points, with the screening and the empty bands cut off at 100 eV, G₀W₀'s gap is an unconverged 6.47 eV. Extrapolating the mesh, from 24 and 64 points, changes that by −0.01 eV. Extrapolating the basis, by runs with harder PAW files and cutoffs of up to 260 eV on a coarser mesh, and by a remainder that is fitted to higher cutoffs in small cells, changes it by +0.20 eV. The numerical error is about ±0.06 eV, mostly from the basis.", "Spin–orbit coupling changes r²SCAN's gap by under 0.02 eV."]}, "run_times": {"this_property": ["G₀W₀@r²SCAN quasiparticle energies with their ground state, 6 runs (9 atoms): from 7 s (2×2×2 k-mesh, 273 bands, 100 eV screening cutoff) to 26 s (2×2×2 k-mesh, 1,023 bands, 260 eV screening cutoff) on 4 vCPUs (AMD EPYC), summing to 87 s.", "r²SCAN single point with band energies, 2 runs (9 atoms, 5×5×5 k-mesh): 3 s (bands at 3 k-points) and 5 s (bands at 12 k-points) on 4 vCPUs (AMD EPYC).", "r²SCAN+SOC single point with band energies (9 atoms, 5×5×5 k-mesh, with a search for the band edges over many further k-points): 6 s on 16 vCPUs (AMD EPYC).", "Together these used 7.9 vCPU-minutes."]}}